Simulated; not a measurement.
{"material": "amorphous SiO₂/largely crystalline HfO₂ with an oxide layer of 75% Pb and 25% Sm", "family": "dipole layers between amorphous silica and largely crystalline hafnia", "design": {"dopant": "Pb", "codopant": "Sm", "share": 25}, "added_cations_1e14_per_cm2": {"Pb": 5.44, "Sm": 1.81}, "method": "Learned potentials made this structure. NEP89 quenched the two films, and PET-MAD relaxed them, and then, with every mass set to 25 u, melted the middle of the stack at 5000 K, held it at 3200 K for 4.5 ps, cooled it to 1400 K in 9 ps and then to 100 K, and relaxed it. r²SCAN in our DFT code at 500 eV (PAW, Γ point, dipole correction) then relaxed it for up to 12 steps, towards 0.12 eV/Å. Atoms tagged 0 stayed where the potentials put them, and those tagged 2 moved as one body. The undoped stacks' and crystalline oxides' values were calculated beforehand in our DFT code, with the same PAW files. A threshold shift is the vacuum step of a blank, which is the same stack with a layer of HfO₂, less this stack's. The learned potential is poor for open 4f shells, so it melted Y in place of Sm, and only the DFT relaxation tells the two apart. There Sm is trivalent, with its 4f electrons held in the core, so their levels are left out of the gap.", "check_against_measurements": "This method missed its check: for six elements, differences between mean shifts were 0.32 V off, where 0.25 was allowed and predicting no change gives 0.44. That supports a large change's direction, and not its size. The other quantities are unchecked. No measured shift was compared for Pb. No measured shift was compared for Sm.", "limits": "There is no silicon channel, gate metal or fixed charge, and the layer was put at the interface by hand. The potentials have no explicit long-range electrostatics. PET-MAD's energies favour large dipoles more than r²SCAN's do, so it probably exaggerates differences between layers. The slab's free faces can set its gap. The melt's height is fixed by an assumed volume for each oxide, which the added thickness mostly repeats.", "note": "This is one small glass. Its step scatters from glass to glass by 0.6 to 1.2 V, depending on the layer, so only the mean of many is a prediction. A state's shares are as our DFT code divides it among the atoms, and another division would give other shares.", "caution": "Some of these results are doubtful; see the notes after them.", "zero_of_the_shifts": "The blank only adds HfO₂ to HfO₂, which should shift nothing, yet its vacuum step lies 0.26 ± 0.05 V from that of the stack with no layer, for an unknown cause. So the zero of these shifts is unsure by about that much, and those from the blank were mostly more negative than the measured ones.", "threshold_shift_of_all_cells_V": {"mean": -0.701, "standard_error": 0.072, "cells": 126, "mean_from_the_stack_with_no_layer": -0.436}, "r2SCAN": {"vacuum_step_hafnia_less_silica_eV": 0.463, "slab_gap_eV": 2.681, "highest_filled_state_shares": {"O": 0.68, "Si": 0.01, "Hf": 0.01, "Pb": 0.28, "Sm": 0.01}, "lowest_empty_state_shares": {"O": 0.37, "Si": 0.02, "Hf": 0.0, "Pb": 0.6, "Sm": 0.01}, "threshold_shift_V": -1.259, "largest_force_left_eV_per_angstrom": 0.201, "dopants": {"Pb": {"effective_coordination_number": 3.05, "oxygen_bond_angstrom": 2.27, "share_of_its_oxygens_on_Si": 0.13, "share_of_its_oxygens_on_Hf": 0.67}, "Sm": {"effective_coordination_number": 5.31, "oxygen_bond_angstrom": 2.301, "share_of_its_oxygens_on_Si": 0.0, "share_of_its_oxygens_on_Hf": 0.7}}, "Si_O_Si_bridges": 47, "oxygens_on_one_Si": 2, "O_O_bonds": 0}, "structure_from_the_learned_potentials": {"cell_angstrom": [10.5, 10.5, 30.0], "elements": "O Si O O Si O O O Si O O O Si Si O O Si O O Si Si Si O O O O O O O Si Si O O Si O Si Si O Si O O O O O O O Si O O Si O Si O Si O Si O O O Si O O O Si O O Si Si O O O O O O Hf O O Hf O Hf O Hf O O Hf O O O O O O Hf O O Hf Hf O O Hf O Hf O O O O O O Hf Hf Hf O Hf O Hf Hf O Hf O O O O Hf O O O Hf Hf O O Hf O O O Hf O O Hf O O O Hf O O O O Pb O Pb O Pb O O O O O Pb Sm Pb Pb O Sm", "tags": "11101001111001111000000001101101110011010000100011111010011010010000101122212222121121212211212111112211211111222112112211221221122212111222122111111111111111111", "positions_angstrom": [[0.341, 8.362, 12.689], [9.671, 9.418, 12.216], [5.966, 6.159, 9.393], [5.727, 4.44, 7.569], [4.093, 8.056, 12.015], [9.86, 3.636, 6.169], [4.069, 10.345, 7.908], [7.492, 7.879, 10.652], [0.705, 1.521, 12.034], [6.848, 3.798, 9.867], [0.152, 0.233, 17.054], [3.89, 1.062, 5.566], [5.192, 7.603, 6.354], [5.347, 0.889, 11.541], [0.839, 4.698, 10.245], [3.206, 5.742, 9.368], [1.591, 5.966, 9.51], [2.062, 2.992, 5.918], [9.553, 6.292, 6.327], [6.739, 4.906, 8.727], [4.602, 10.347, 6.363], [10.162, 10.208, 6.795], [0.714, 2.523, 8.106], [4.682, 3.587, 5.481], [3.867, 2.398, 7.824], [8.173, 9.041, 12.846], [2.127, 1.187, 12.671], [0.279, 1.008, 5.998], [8.747, 2.007, 9.491], [8.489, 8.632, 9.602], [3.622, 2.554, 6.204], [1.296, 7.213, 10.535], [4.71, 1.148, 13.008], [6.846, 8.646, 11.924], [6.201, 0.14, 6.53], [4.479, 6.776, 9.197], [1.313, 7.138, 12.161], [0.739, 1.399, 10.428], [4.22, 1.172, 8.85], [4.055, 1.063, 10.457], [7.399, 4.626, 5.593], [4.439, 8.884, 5.656], [8.222, 4.952, 8.04], [5.248, 6.187, 5.559], [5.971, 1.465, 8.927], [1.017, 6.368, 8.035], [5.783, 4.693, 5.977], [9.318, 7.638, 8.663], [0.737, 5.709, 12.676], [0.07, 4.546, 11.713], [3.532, 9.505, 12.421], [3.32, 0.315, 13.374], [10.116, 0.435, 12.638], [8.778, 4.847, 6.494], [6.056, 9.944, 11.384], [7.301, 9.563, 7.033], [8.658, 9.953, 6.254], [0.368, 3.069, 12.382], [2.89, 7.124, 12.612], [10.303, 7.266, 7.419], [6.657, 1.859, 11.359], [10.142, 0.188, 8.349], [4.367, 7.405, 7.724], [7.126, 2.205, 9.803], [7.586, 9.566, 8.636], [0.325, 8.695, 6.765], [10.347, 1.604, 9.117], [0.586, 2.57, 6.49], [8.995, 4.749, 11.654], [6.732, 8.081, 6.63], [9.492, 9.432, 10.608], [4.265, 7.859, 10.407], [8.779, 9.389, 22.504], [5.279, 6.666, 22.704], [1.78, 8.141, 24.089], [7.056, 0.018, 20.838], [3.521, 1.745, 24.513], [0.026, 0.304, 22.983], [5.272, 4.137, 22.507], [0.026, 5.553, 22.99], [8.736, 7.596, 18.792], [5.281, 8.14, 24.094], [3.517, 7.983, 20.56], [7.223, 5.781, 17.088], [7.027, 0.302, 22.99], [3.562, 2.692, 20.734], [7.025, 1.742, 24.518], [6.97, 2.708, 20.57], [0.029, 9.436, 24.456], [1.777, 6.666, 22.701], [8.452, 10.29, 18.693], [8.809, 3.763, 20.483], [1.776, 1.417, 22.697], [5.169, 2.464, 18.732], [8.773, 2.889, 24.094], [1.792, 9.064, 20.339], [8.795, 2.326, 18.96], [1.738, 7.624, 18.754], [6.934, 1.26, 19.086], [0.01, 8.005, 20.57], [1.774, 2.888, 24.09], [7.032, 9.436, 24.466], [0.026, 3.031, 17.053], [2.961, 0.07, 14.899], [3.529, 6.996, 24.513], [3.511, 0.007, 20.895], [10.416, 6.206, 16.998], [5.27, 3.835, 20.418], [0.097, 1.36, 18.879], [3.568, 6.449, 19.067], [0.026, 1.741, 24.514], [3.527, 5.553, 22.988], [8.778, 6.667, 22.702], [3.611, 1.208, 19.29], [1.794, 3.772, 20.456], [8.776, 1.419, 22.701], [10.443, 6.474, 19.147], [5.277, 10.435, 18.903], [3.531, 9.438, 24.465], [0.03, 6.994, 24.518], [0.082, 2.722, 20.599], [8.724, 9.081, 20.316], [5.284, 9.387, 22.508], [5.277, 1.415, 22.704], [7.004, 5.252, 20.814], [8.78, 8.14, 24.091], [7.026, 5.552, 22.992], [10.49, 5.272, 20.881], [1.669, 5.081, 18.944], [3.526, 0.303, 22.987], [7.017, 4.184, 24.468], [1.783, 9.388, 22.504], [1.906, 2.299, 18.876], [5.273, 2.89, 24.093], [7.338, 1.694, 16.99], [0.09, 0.042, 20.514], [5.307, 9.031, 20.368], [8.768, 4.139, 22.51], [7.031, 6.992, 24.519], [1.774, 4.137, 22.507], [6.998, 6.417, 19.053], [0.019, 4.184, 24.464], [3.522, 4.188, 24.465], [3.529, 5.26, 20.804], [2.823, 3.187, 15.983], [8.656, 6.668, 15.695], [5.629, 7.788, 12.633], [1.188, 1.82, 15.371], [5.288, 7.597, 18.808], [8.436, 10.335, 16.48], [2.244, 10.226, 18.664], [7.035, 7.966, 20.589], [3.411, 5.866, 17.075], [8.543, 4.496, 14.907], [5.255, 5.078, 18.852], [4.834, 4.166, 16.611], [1.522, 4.715, 16.823], [1.816, 9.074, 16.766], [7.422, 4.269, 13.039], [8.829, 4.986, 18.921], [8.472, 3.682, 17.027]]}, "structure_after_r2SCAN": {"cell_angstrom": [10.5, 10.5, 30.0], "elements": "O Si O O Si O O O Si O O O Si Si O O Si O O Si Si Si O O O O O O O Si Si O O Si O Si Si O Si O O O O O O O Si O O Si O Si O Si O Si O O O Si O O O Si O O Si Si O O O O O O Hf O O Hf O Hf O Hf O O Hf O O O O O O Hf O O Hf Hf O O Hf O Hf O O O O O O Hf Hf Hf O Hf O Hf Hf O Hf O O O O Hf O O O Hf Hf O O Hf O O O Hf O O Hf O O O Hf O O O O Pb O Pb O Pb O O O O O Pb Sm Pb Pb O Sm", "tags": "11101001111001111000000001101101110011010000100011111010011010010000101122212222121121212211212111112211211111222112112211221221122212111222122111111111111111111", "positions_angstrom": [[0.326, 8.382, 12.658], [9.665, 9.457, 12.201], [5.97, 6.163, 9.386], [5.727, 4.44, 7.569], [4.08, 8.093, 12.006], [9.86, 3.636, 6.169], [4.069, 10.345, 7.908], [7.481, 7.883, 10.646], [0.7, 1.554, 12.037], [6.835, 3.787, 9.845], [-0.045, 0.979, 16.838], [3.89, 1.062, 5.566], [5.192, 7.603, 6.354], [5.338, 0.911, 11.529], [0.886, 4.699, 10.236], [3.218, 5.736, 9.35], [1.606, 5.969, 9.506], [2.062, 2.992, 5.918], [9.553, 6.292, 6.327], [6.739, 4.906, 8.727], [4.602, 10.347, 6.363], [10.162, 10.208, 6.795], [0.714, 2.523, 8.106], [4.682, 3.587, 5.481], [3.867, 2.398, 7.824], [8.153, 9.105, 12.796], [2.135, 1.215, 12.627], [0.279, 1.008, 5.998], [8.741, 2.005, 9.463], [8.49, 8.632, 9.604], [3.622, 2.554, 6.204], [1.309, 7.228, 10.512], [4.712, 1.165, 12.989], [6.828, 8.689, 11.897], [6.201, 0.14, 6.53], [4.479, 6.776, 9.197], [1.302, 7.162, 12.137], [0.724, 1.404, 10.427], [4.22, 1.172, 8.85], [4.047, 1.092, 10.445], [7.399, 4.626, 5.593], [4.439, 8.884, 5.656], [8.222, 4.952, 8.04], [5.248, 6.187, 5.559], [5.967, 1.467, 8.901], [1.017, 6.368, 8.035], [5.783, 4.693, 5.977], [9.318, 7.638, 8.663], [0.736, 5.73, 12.656], [0.049, 4.583, 11.673], [3.522, 9.545, 12.376], [3.314, 0.35, 13.366], [10.108, 0.464, 12.629], [8.778, 4.847, 6.494], [6.028, 9.957, 11.32], [7.301, 9.563, 7.033], [8.658, 9.953, 6.254], [0.32, 3.103, 12.339], [2.877, 7.156, 12.611], [10.303, 7.266, 7.419], [6.659, 1.852, 11.338], [10.142, 0.188, 8.349], [4.367, 7.405, 7.724], [7.123, 2.194, 9.794], [7.586, 9.566, 8.636], [0.325, 8.695, 6.765], [10.347, 1.604, 9.117], [0.586, 2.57, 6.49], [9.004, 4.85, 11.494], [6.732, 8.081, 6.63], [9.496, 9.44, 10.59], [4.255, 7.855, 10.401], [8.637, 9.848, 22.236], [5.138, 7.125, 22.435], [1.639, 8.6, 23.821], [6.899, 0.498, 20.557], [3.38, 2.204, 24.245], [-0.115, 0.763, 22.715], [5.131, 4.596, 22.238], [-0.115, 6.012, 22.722], [8.567, 8.104, 18.573], [5.14, 8.599, 23.826], [3.387, 8.462, 20.311], [7.028, 6.358, 16.872], [6.886, 0.761, 22.722], [3.393, 3.177, 20.444], [6.884, 2.201, 24.25], [6.86, 3.196, 20.249], [-0.112, 9.895, 24.188], [1.636, 7.125, 22.433], [8.384, 10.81, 18.473], [8.692, 4.252, 20.199], [1.635, 1.876, 22.429], [5.016, 2.963, 18.479], [8.632, 3.348, 23.826], [1.662, 9.512, 20.113], [8.75, 2.851, 18.639], [1.624, 8.117, 18.503], [6.793, 1.759, 18.797], [-0.127, 8.473, 20.294], [1.632, 3.347, 23.822], [6.891, 9.895, 24.198], [-0.107, 3.913, 16.187], [3.018, 0.088, 14.879], [3.388, 7.455, 24.245], [3.372, 0.487, 20.609], [10.206, 6.933, 16.722], [5.122, 4.305, 20.154], [-0.049, 1.748, 18.818], [3.441, 6.972, 18.8], [-0.116, 2.2, 24.246], [3.386, 6.012, 22.72], [8.637, 7.126, 22.434], [3.432, 1.723, 19.02], [1.636, 4.308, 20.132], [8.635, 1.878, 22.433], [10.304, 6.976, 18.859], [5.121, 10.949, 18.629], [3.39, 9.898, 24.196], [-0.111, 7.453, 24.249], [-0.047, 3.189, 20.397], [8.563, 9.547, 20.089], [5.143, 9.846, 22.24], [5.136, 1.874, 22.436], [6.872, 5.715, 20.557], [8.639, 8.599, 23.823], [6.885, 6.011, 22.723], [10.393, 5.736, 20.579], [1.514, 5.574, 18.537], [3.385, 0.762, 22.719], [6.876, 4.644, 24.2], [1.642, 9.846, 22.235], [1.691, 2.796, 18.592], [5.132, 3.349, 23.824], [7.181, 2.198, 16.736], [-0.078, 0.486, 20.407], [5.164, 9.551, 20.11], [8.626, 4.598, 22.242], [6.89, 7.451, 24.25], [1.632, 4.596, 22.239], [6.851, 6.933, 18.855], [-0.122, 4.643, 24.196], [3.381, 4.646, 24.196], [3.351, 5.73, 20.509], [2.813, 3.82, 15.828], [8.359, 7.376, 15.516], [5.621, 7.821, 12.614], [1.209, 2.41, 15.283], [5.162, 8.122, 18.577], [8.342, 10.904, 16.228], [1.955, 10.746, 18.461], [6.876, 8.446, 20.381], [3.42, 6.553, 16.776], [8.192, 5.277, 14.543], [5.113, 5.583, 18.613], [4.797, 4.766, 16.384], [1.454, 5.572, 16.26], [1.472, 9.595, 16.53], [7.219, 4.814, 12.738], [8.702, 5.501, 18.643], [8.313, 4.263, 16.675]]}, "notes_on_the_results": {"known_limit": "Where our DFT code holds a lanthanide's 4f shell in the core, it uses pslibrary's PAW files with an added f projector. That projector was set by agreement with VASP, so a repeat in VASP isn't wholly independent. "}, "run_times": ["melt and quench of 2 cells with the learned potential PET-MAD, 64 runs (161 atoms): 2,015 to 6,331 s each on 4 vCPUs (AMD EPYC, Intel Xeon).", "r²SCAN relaxation in our DFT code, 127 runs (161 atoms): 126 to 974 s each on 16 vCPUs (AMD EPYC, Intel Xeon).", "HSE06 single point in our DFT code, 4 runs (161 atoms): 677 to 1,255 s each on 16 vCPUs (AMD EPYC, Intel Xeon)."]}